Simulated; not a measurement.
{"formula": "Sr2MgBiP", "space_group": "Cmc2_1", "property": "effective masses", "method": {"name": "r²SCAN+rVV10 without spin–orbit coupling or phonons, as the bare bands' conductivity masses, averaged over each edge's carriers at 300 K", "program": "The DFT code and BoltzTraP2 26.3.1", "known_error": "Without spin–orbit coupling, masses in compounds of Tl, Pb, Bi, Po or At can be far off, and in our tests on two lead chalcogenides were about four times the measured ones or more."}, "notes": ["A carrier's mass is the harmonic mean over directions.", "The distance to the next band is the least at one k-point, among the states within 0.1 eV of the edge.", "Spin–orbit coupling on its heavy atoms can change the masses markedly.", "Coordinates of k are in the reciprocal axes of the conventional cell.", "The remaining notes are on the crystal's structure and ground state.", "Without spin–orbit coupling, the gap in r²SCAN+rVV10 of a compound of Pb, Bi or Po can be far wider than the real one, as it is in PbTe and Bi₂Te₃.", "With spin–orbit coupling a gap in r²SCAN+rVV10 is usually too narrow, so it needn't be nearer the real one than the gap without."], "structure": {"cell": {"a": 4.61, "b": 17.952, "c": 7.298}, "sites": [["Sr", "4a", 0, 0.0231, 0], ["Sr", "4a", 0, 0.1891, 0.2818], ["Mg", "4a", 0, 0.4083, 0.1444], ["Bi", "4a", 0, 0.1749, 0.7551], ["P", "4a", 0, 0.4454, 0.7905]], "relaxed_in": "r²SCAN+rVV10", "starting_structure": "a calculated one from the Open Quantum Materials Database"}, "values": {"electron_mass_mₑ": 0.36, "electron_masses_by_direction_mₑ": {"along a": 0.17, "along c": 0.74, "along b": 0.88}, "electron_density_of_states_mass_mₑ": 0.47, "effective_density_of_conduction_states_at_300_K_per_cm3": 8.1e+18, "conduction_bottom_at": "zone-boundary point k = (0, 1, 0)", "distance_to_the_next_conduction_band_eV": 1.16, "hole_mass_mₑ": 0.37, "hole_masses_by_direction_mₑ": {"along a": 0.18, "along b": 0.64, "along c": 1.1}, "hole_density_of_states_mass_mₑ": 0.46, "effective_density_of_valence_states_at_300_K_per_cm3": 7.9e+18, "valence_top_at": "Γ", "distance_to_the_next_valence_band_eV": 0.05}, "ground_state": {"method": "r²SCAN+rVV10", "program": "dft", "energy_above_hull_meV_per_atom": 68, "magnetic_order": "none"}, "run_times": {"this_property": ["r²SCAN+rVV10 single point with band energies (10 atoms, 36 k-points, bands at 40 k-points): 49 s on 4 vCPUs (AMD EPYC).", "r²SCAN+rVV10 single point with band energies, 5 runs (10 atoms, 36 k-points): from 33 s (bands at 207 k-points) to 67 s (bands at 320 k-points) on 16 vCPUs, summing to 4.4 min.", "BoltzTraP2, band interpolation and Boltzmann transport (10 atoms, 4 bands, 589 irreducible k-points): 9 s on 4 vCPUs (Intel Xeon).", "Together these used 74 vCPU-minutes."]}}